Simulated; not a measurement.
{"formula": "Sr3TeSe2", "space_group": "P-3m1", "property": "Seebeck coefficient against doping and temperature", "of": {"carriers": "electrons"}, "method": {"name": "Boltzmann equation at a constant relaxation time, on r²SCAN's bands with spin–orbit coupling and without rVV10", "program": "The DFT code and BoltzTraP2 26.3.1", "known_error": "In our only tests with gaps over 1 eV in r²SCAN, on three oxides and TiCoSb, whose gaps reach 2.2 eV, it fell short of all 14 measured coefficients, typically by a third. Our checks add no k-points between the lines that a note describes, so a value can occasionally be off by several times what they show, above all where many bands cross near an edge, as in a supercell."}, "notes": ["Each mass is that of one parabolic band with as many electrons and the same conductivity or Seebeck coefficient.", "The values without an axis are for grains of all orientations side by side.", "While one sign of carrier conducts, the coefficient depends on how the relaxation time changes with energy, and not on its length. The second set of values has scattering in proportion to the density of states, which in doped crystals missed measurements by more, nearly always falling short, and sometimes had the wrong sign.", "The highest power factor is sought among the dopings of 10¹⁷ to 10²¹ per cm³ that give the coefficient the carriers' own sign, and leave the Fermi level within 0.5 eV of the gap.", "Doping only moves the Fermi level in the static crystal's bands, which is crude at 10²¹ per cm³. Phonon drag and polarons are left out, and whether the crystal can be so doped or so heated isn't calculated.", "The remaining notes are on the crystal's structure and ground state.", "The gap in r²SCAN+rVV10 is typically 20 to 30% too narrow, by our tests.", "With spin–orbit coupling a gap in r²SCAN+rVV10 is usually too narrow, so it needn't be nearer the real one than the gap without."], "structure": {"cell": {"a": 4.51, "c": 11.07}, "sites": [["Sr", "1a", 0, 0, 0], ["Sr", "2d", "1/3", "2/3", 0.3195], ["Te", "1b", 0, 0, 0.5], ["Se", "2d", "1/3", "2/3", 0.8403]], "relaxed_in": "r²SCAN+rVV10", "starting_structure": "a calculated one from the Open Quantum Materials Database"}, "values": {"net_doping_per_cm3": [1e+18, 1e+19, 1e+20, 1e+21], "seebeck_coefficient_microvolt_per_K": {"300 K": [-488, -293, -119, -29], "600 K": [-578, -381, -193, -58], "900 K": [-631, -434, -241, -84]}, "seebeck_coefficient_with_scattering_by_density_of_states_microvolt_per_K": {"300 K": [-443, -250, -87, -16], "600 K": [-532, -335, -151, -33], "900 K": [-583, -386, -195, -52]}, "seebeck_coefficient_by_axis_microvolt_per_K": {"a": {"300 K": [-488, -292, -119, -29], "600 K": [-578, -381, -193, -58], "900 K": [-632, -434, -241, -85]}, "c": {"300 K": [-488, -293, -119, -29], "600 K": [-578, -381, -193, -57], "900 K": [-631, -433, -240, -80]}}, "conductivity_over_relaxation_time_1e18_per_ohm_m_s": {"300 K": [0.073, 0.73, 7.2, 65], "600 K": [0.071, 0.71, 7.0, 64], "900 K": [0.069, 0.69, 6.8, 63]}, "conductivity_over_relaxation_time_by_axis_1e18_per_ohm_m_s": {"a": {"300 K": [0.074, 0.73, 7.2, 65], "600 K": [0.071, 0.71, 7.0, 64], "900 K": [0.07, 0.69, 6.9, 64]}, "c": {"300 K": [0.072, 0.72, 7.1, 64], "600 K": [0.07, 0.7, 6.9, 63], "900 K": [0.068, 0.68, 6.7, 61]}}, "undoped_seebeck_coefficient_microvolt_per_K": {"900 K": -587}, "undoped_seebeck_coefficient_with_scattering_by_density_of_states_microvolt_per_K": {"900 K": -448}, "undoped_seebeck_coefficient_by_axis_microvolt_per_K": {"a": {"900 K": -403}, "c": {"900 K": -1123}}, "undoped_conductivity_over_relaxation_time_1e18_per_ohm_m_s": {"900 K": 4.3e-05}, "undoped_conductivity_over_relaxation_time_by_axis_1e18_per_ohm_m_s": {"a": {"900 K": 4.8e-05}, "c": {"900 K": 3.3e-05}}, "undoped_carriers_of_each_sign_per_cm3": {"900 K": 450000000000000.0}, "fermi_level_above_the_conduction_band_bottom_eV": {"300 K": [-0.08, -0.02, 0.07, 0.36], "600 K": [-0.22, -0.1, 0.04, 0.35], "900 K": [-0.38, -0.2, 0.0, 0.34]}, "conductivity_mass_in_electron_masses": {"300 K": [0.39, 0.39, 0.39, 0.44], "600 K": [0.4, 0.4, 0.4, 0.44], "900 K": [0.41, 0.41, 0.41, 0.45]}, "seebeck_mass_in_electron_masses": {"300 K": [0.96, 0.96, 0.96, 0.98], "600 K": [0.97, 0.97, 0.97, 0.98], "900 K": [0.97, 0.97, 0.97, 0.98]}, "highest_power_factor_over_relaxation_time_1e10_W_per_m_K2_s": {"300 K": 10, "600 K": 28, "900 K": 50}, "doping_at_that_power_factor_per_cm3": {"300 K": 8e+19, "600 K": 2e+20, "900 K": 4e+20}, "seebeck_coefficient_at_that_power_factor_microvolt_per_K": {"300 K": -132, "600 K": -133, "900 K": -138}, "gap_of_these_bands_eV": 1.93}, "ground_state": {"method": "r²SCAN+rVV10", "program": "dft", "energy_above_hull_meV_per_atom": 15, "magnetic_order": "none"}, "notes_on_the_results": {"notes": ["The bands have a gap of 1.93 eV, against a gap of 2.17 eV without spin–orbit coupling.", "Within 0.3 eV of their bottom, the conduction bands have minima at M (3 valleys). Valleys with a barrier of under 15 meV between them count as one. Where two bands cross, the interpolation can make the crossing look like a valley.", "The sums count the calculated bands' states within 1.2 eV of the band edges, with BoltzTraP2's limit on the Fermi function's argument (fd._FD_XMAX) set to 60. For the second set, our script finds the mean squared velocity at each energy in bins of 0.005 meV, on up to eight randomly shifted k-meshes.", "BoltzTraP2 interpolated the bands from 469 k-points that symmetry leaves distinct, and misses further points near the edges by about 1 meV. The crystal's lattice planes lie up to 11.1 Å apart, so each k-point near a band edge was put on a line of 12 across the zone, at right angles to those planes. As a check, the sums were repeated with lines of half as many, and with a Fourier series that is smoother from one line to the next, each time with other random shifts. That changes the given tables of Seebeck coefficients and conductivities by 2% or less, with a coefficient's size taken as at least 86 μV/K and at most 500.", "The undoped values hang on the gap, and the coefficient above all on the assumption that electrons and holes have the same relaxation time. At 900 K they hold only for a perfect crystal, since a real one's defects can outnumber so few carriers. At 300 and 600 K so few carriers cross the gap that they aren't given."]}, "run_times": {"this_property": ["r²SCAN single point, 2 runs (6 atoms): 6 s (50 k-points) and 12 s (243 k-points) on 4 vCPUs (AMD EPYC).", "r²SCAN single point with band energies, 2 runs (6 atoms, 50 k-points): 9 s (bands at 20 k-points) and 10 s (bands at 52 k-points) on 4 vCPUs (AMD EPYC).", "r²SCAN+SOC single point with band energies, 3 runs (6 atoms, 50 k-points): from 11 s (bands at 31 k-points) to 25 s (bands at 88 k-points) on 16 vCPUs (Intel Xeon), summing to 56 s.", "r²SCAN+SOC single point with band energies, 2 runs (6 atoms, 50 k-points, bands at 143 k-points): 65 s to 5.1 min each on 4 vCPUs (Intel Xeon).", "BoltzTraP2, band interpolation and Boltzmann transport, 3 runs (6 atoms, 6 bands): from 9 s (469 irreducible k-points) to 12 s (364 irreducible k-points) on 4 vCPUs (AMD EPYC), summing to 30 s.", "BoltzTraP2, band interpolation and search for valleys (6 atoms, 6 bands, 189 irreducible k-points): 2 s on 4 vCPUs (AMD EPYC).", "Together these used 44 vCPU-minutes."]}}